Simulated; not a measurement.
{"formula": "MnP2O7", "space_group": "P6_3/m", "property": "refractive index and optical absorption", "method": {"name": "r²SCAN+U by independent particles, moved to HSE06's gap, without excitons, local fields, phonons or spin–orbit coupling", "program": "dft", "known_error": "We have no test on magnets, and in our tests on 54 other crystals with direct gaps over 1.2 eV, it missed the refractive index measured below the gap by 3% on average."}, "notes": ["In a magnet one shift for all transitions is crude, and those within an ion's own shell, which colour many such crystals, are missing.", "The onsets share the error of HSE06's gap. In our tests on 44 magnetic insulators of 3d metals, HSE06 missed the measured gap, mostly an edge of absorption, by 0.7 eV on average, and was usually too wide.", "The remaining notes are on the crystal's structure and ground state.", "In our tests on oxides, the gap in r²SCAN with a U missed measured ones by 0.5 eV on average, and was about as often too wide as too narrow.", "r²SCAN+U can choose the wrong magnetic order, or give one to a crystal that really has none."], "caution": "The crystal's structure or ground state is in some doubt; see the notes after the results.", "values": {"refractive_index_at_long_wavelengths": 1.86, "electronic_permittivity": 3.48, "refractive_index_at_589_nm": 1.93, "refractive_index_at_589_nm_by_polarisation": {"across c": 1.96, "along c": 1.88}, "birefringence_at_long_wavelengths": 0.064, "birefringence_at_589_nm": 0.077, "abbe_number": 16, "onset_of_direct_absorption_at_1_per_μm_eV": 3.81, "onset_above_band_gap_eV": 0.09, "onset_of_direct_absorption_at_10_per_μm_eV": 3.89, "direct_absorption_at_589_nm_per_μm": 0, "efficiency_of_an_ideal_solar_cell_0.5_μm_thick_by_direct_absorption_percent": 0.2}, "structure": {"cell": {"a": 4.795, "c": 12.298}, "sites": [["Mn", "2b", 0, 0, 0], ["P", "4f", "1/3", "2/3", 0.1225], ["O", "2c", "1/3", "2/3", 0.25], ["O", "12i", 0.0527, 0.3409, 0.0897]], "relaxed_in": "r²SCAN+U (U = 1.7 eV on Mn)", "starting_structure": "a calculated one from the Materials Project"}, "ground_state": {"method": "r²SCAN+U", "program": "dft", "energy_above_hull_meV_per_atom": 9, "magnetic_order": "ferromagnetic", "kind_of_order_is_decided_in_this_method": false}, "notes_on_the_results": {"notes": ["Every transition is moved up by 1.30 eV, which makes the least direct gap 3.80 eV, as in HSE06. The band gap in HSE06 is 3.71 eV, and without phonons nothing is absorbed between the two.", "The transition across r²SCAN+U's least direct gap, at M, is forbidden or nearly so: its Kane energy 2|p|²/m is under 0.01 eV. The first transition at that point whose mean Kane energy is 1 eV or more lies 1.01 eV higher. But absorption is strong just above that gap, so the transition across the least direct gap doesn't describe the edge.", "Up to 11 eV, the mean ε₂, smoothed by 0.1 eV, has 5 peaks, of which the lowest in energy and the most prominent are 3.3 at 4.1 eV, 4.6 at 5.4 eV, 1.1 at 8.5 eV and 1.2 at 9.3 eV.", "The remaining notes are on the crystal's structure and ground state.", "The crystal lies 9 meV per atom above another structure of this formula, one from the Materials Project in space group P-1.", "The magnetic order is undecided, since the lowest states are too close to rank with confidence.", "The gap depends on the order: in r²SCAN+U and on the same k-points, another state, with opposed spins and no net moment, has a gap that is 0.08 eV wider."]}, "run_times": {"this_property": ["HSE06 single point with band energies (20 atoms, 50 k-points, bands at 4 k-points, spin-polarised): 32 s on 16 vCPUs (AMD EPYC).", "r²SCAN+U single point with independent-particle optics (20 atoms, 256 k-points, 136 bands, k·p interpolation between the k-points, spin-polarised): 57 s on 16 vCPUs (Intel Xeon).", "r²SCAN+U single point with independent-particle optics (20 atoms, 256 k-points, 1 k-point for the optics, 41 empty bands, spin-polarised): 28 s on 16 vCPUs (AMD EPYC).", "Together these used 31 vCPU-minutes."]}}